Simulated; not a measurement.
{"film": "amorphous In–Ga–Zn oxide (In:Ga:Zn = 1:2:1)", "defect": "an oxygen vacancy", "method": "Plane-wave PAW DFT in VASP 6.6.1, with the potentials In_d, Ga_d_GW, Zn, O and H, at 450 eV, in a periodic amorphous cell of about 72 metal atoms, made self-consistent at the one k-point (¼, ¼, ¼). Each run begins with a rough one in PBEsol, which in a charged cell gives a BRMIX warning, as it starts from neutral atoms. Every run is a single point at a structure that r²SCAN relaxed in our DFT code, in a cell that a learned potential had quenched. A defect's structure is a minimum from a search about one site. It needn't be the lowest there, nor its charge the stable one. The cell has one defect for about 100 O, and a uniform background cancels any charge. Its O are matched to the perfect film's by the least movement, which also names any vacant site, and a distance from the defect is from the nearest of that site and its H. r²SCAN and LAK are meta-GGAs, and HSE06 is a screened hybrid. A shift is a core electron's binding energy, as XPS sees it, less its element's mean in the perfect cell. An initial-state shift has no hole, and is that of the depth of r²SCAN's 1s level, for the metals too. A shift with the hole comes from the cost in total energy of taking an electron from one atom's O 1s, In 3d, Ga 2p or Zn 2p shell and out of the cell, while the valence electrons relax, without spin, and the atoms and the other core electrons are held. That cost less the 1s level's depth is set against its mean over eight O, or two atoms of that metal, drawn at random from the perfect cell, and the difference is added to the initial-state shift. A defect's cell is aligned with the perfect one on the levels of the half of the atoms that lie furthest from the defect. The atoms described are any hydroxyl's O, the nearest metal to any H on metal and, where electrons are trapped, the nearby metal or pair of metals whose spheres gain most s electrons in r²SCAN. Beside an H, those must also match the metals that hold the electrons in our DFT code. If that leaves no O or no metal, the most changed one is added, which is that within 4 Å whose 1s level the defect moves most, up or down. In, Ga and Zn count as bonded to O within 2.65, 2.35 and 2.5 Å, and to H within 2.45, 2.2 and 2.25, and H to O within 1.3.", "film's_making": "The film is modelled by 8 cubic, periodic and stoichiometric cells of 171 atoms, with no surface and no hydrogen of their own. A learned potential cooled each from a melt, at 10 K/ps from 1,900 to 700 K, at no pressure. r²SCAN relaxed the cells to zero pressure, though a cube keeps a shear stress of about 1 GPa, and aged them: it put a vacancy (neutral, and +2) or a proton at each O, or a hydride beside each metal atom, relaxed, undid that and relaxed again, and kept any form that was over 0.04 eV lower with no O–O or metal–metal bond. A wider search can still find lower ones. A sputtered or ALD film isn't made so, and its structure may differ.", "known_errors": "An initial-state shift can have the wrong sign beside a defect: in our first 450 or so defects, r²SCAN's hole added 0.4 to 1.0 eV at a hydroxyl, and took 0.3 to 1.0 eV from a metal with trapped electrons, 0.2 ± 0.1 from a hydride's metal and 0.1 ± 0.2 from an O beside a vacancy. Beside a charged defect that was alone, with no free carriers, the shifts would be roughly 0.2 eV higher for each positive charge and lower for each negative one, which can be 100% of them, and that isn't added. The few drawn atoms leave the zero of the shifts with a hole unsure by about 0.04 eV, or 8% of a shift of 0.5 eV. In five defects' cells, a cutoff of 600 eV or four k-points moved r²SCAN's shifts by at most 0.01 eV, or 2% of their mean size. Between gases, such shifts were within about 5% of those of PySCF with all electrons, though each metal had only two or three gases. No larger cell was tried, and no second code has repeated a film.", "lab_check": "Against hydroxyls' measured O 1s shifts in eight crystalline hydroxides and oxyhydroxides, r²SCAN's were 14% (0.16 eV) off on average, mostly too small, which passes our bar of 25%. LAK's and HSE06's were 12% off. In amorphous InGaZnO₄, ZnGa₂O₄ and ZnAl₂O₄, seven separations of O 1s from a metal's line, less the same in that metal's own oxide, were 92% (0.23 eV) off in r²SCAN, which misses that bar, though the sources themselves scatter by 0.1 to 0.3 eV. The shifts of metal–metal bonds in GaSe and InSe had the right sign and were 33% too small, but are too few for a test. No shift at a vacancy or a hydride was checked.", "series": "XPS shifts: oxygen vacancies in amorphous In–Ga–Zn oxide (In:Ga:Zn = 1:2:1)", "cell": {"name": "cell 7, site 159", "atoms_with_no_defect": "In18 Ga36 Zn18 O99", "side_Å": 12.81, "film's_density_g/cm³": 5.66}, "charge": "0", "metals_about_the_vacant_site_in_the_perfect_film": "Ga2Zn", "atoms_within_4_Å_of_the_defect_or_described_below,_by_their_numbers_in_this_cell,_xyz_in_Å": "the vacant site: 0.00 0.00 0.00; Ga 45: -1.29 -0.30 -0.81; Ga 30: 0.55 1.23 -1.30; Zn 56: 0.21 -1.97 1.75; O 132: -0.58 -0.40 2.65; O 106: -0.78 -1.82 -1.94; O 122: -2.73 -0.14 0.47; O 141: 2.04 -1.43 -1.30; O 83: -0.42 2.72 -0.69; O 121: 2.28 1.60 -0.86; Ga 33: -0.12 2.74 1.14; Ga 40: -2.16 0.40 2.13; O 115: -1.21 -2.83 0.57; O 125: 1.57 2.24 1.75; O 117: -2.32 0.30 -2.28; O 161: 0.64 0.83 -3.23; O 156: -1.65 2.20 2.05; Zn 55: 1.17 -1.25 -3.00; In 15: 3.50 -0.05 -0.79; Ga 20: -0.65 -3.44 -1.06; O 77: 1.75 -3.07 1.05", "atoms": [{"line": "O 1s of atom 115", "is": "the most changed O within 4 Å", "neighbours_(and_how_many_O_each_metal_has)": "Ga at 1.82 Å (4 O), Ga at 1.88 Å (4 O), Zn at 2.03 Å (5 O)", "from_the_defect_Å": 3.13, "in_the_perfect_film": "Ga at 1.86 Å (4 O), Ga at 1.93 Å (4 O), Ga at 2.14 Å (5 O), Zn at 2.24 Å (6 O)", "moved_from_there_Å": 0.29, "initial-state_shift_in_r²SCAN_eV": 0.14, "of_which_the_change_from_the_perfect_film_eV": -0.45, "shift_with_the_hole_eV": {"r²SCAN": 0.16, "LAK": 0.16, "HSE06": 0.17}}, {"line": "Ga 2p of atom 45", "is": "a metal with a share of the trapped electrons", "neighbours": "O at 1.89, 1.93 and 1.96 Å; nearest metal Ga at 2.44 Å", "from_the_defect_Å": 1.55, "in_the_perfect_film": "O at 1.84, 1.91, 1.92, 1.97 and 2.14 Å; nearest metal Ga at 2.92 Å", "moved_from_there_Å": 0.54, "s_electrons_gained_in_r²SCAN": 0.15, "initial-state_shift_in_r²SCAN_eV": 0.33, "of_which_the_change_from_the_perfect_film_eV": 0.25, "shift_with_the_hole_eV": {"r²SCAN": -0.06, "LAK": -0.09, "HSE06": -0.07}}, {"line": "Ga 2p of atom 30", "is": "a metal with a share of the trapped electrons", "neighbours": "O at 1.82, 1.88 and 1.97 Å; nearest metal Ga at 2.44 Å", "from_the_defect_Å": 1.87, "in_the_perfect_film": "O at 1.82, 1.85, 1.87 and 1.93 Å; nearest metal Ga at 2.88 Å", "moved_from_there_Å": 0.1, "s_electrons_gained_in_r²SCAN": 0.08, "initial-state_shift_in_r²SCAN_eV": 0.19, "of_which_the_change_from_the_perfect_film_eV": 0.19, "shift_with_the_hole_eV": {"r²SCAN": -0.21, "LAK": -0.27, "HSE06": -0.26}}], "other_atoms_within_4_Å": {"columns": "the atom (and its neighbours), its distance from the defect in Å, its initial-state shift in r²SCAN, and the change in that from the perfect film, in eV", "rows": ["Zn 56 (5 O, was 6 O) 2.65 0.14 0.13", "O 132 (Ga2Zn) 2.74 0.43 0.35", "O 106 (Ga2Zn2) 2.77 0.35 0.02", "O 122 (Ga3) 2.77 0.54 0.27", "O 141 (InGaZn) 2.81 -0.22 0.12", "O 83 (InGa2) 2.84 -0.04 -0.02", "O 121 (InGa2) 2.91 -0.20 0.02", "Ga 33 (4 O) 2.97 0.11 0.03", "Ga 40 (4 O) 3.06 0.02 0.21", "O 125 (Ga2Zn) 3.25 -0.06 0.05", "O 117 (Ga2Zn2) 3.27 0.11 -0.05", "O 161 (Ga2Zn2) 3.39 0.64 -0.16", "O 156 (Ga2Zn) 3.43 0.36 0.10", "Zn 55 (4 O) 3.45 0.05 0.09", "In 15 (5 O) 3.59 -0.38 0.04", "Ga 20 (4 O) 3.66 0.06 -0.25", "O 77 (InGa2Zn) 3.69 0.27 0.05"]}, "initial-state_shifts_in_r²SCAN_of_the_cell's_98_O": {"mean_change_from_the_perfect_film_of_the_12_within_4_Å_eV": 0.03, "greatest_eV": {"here": 0.92, "at_the_same_sites_in_the_perfect_film": 0.83}, "number_over_+0.8_eV": {"here": 3, "at_the_same_sites_in_the_perfect_film": 3}}, "mean_seconds_for_one_hole_on_16_vCPUs,_with_the_last_two_starting_from_r²SCAN's_orbitals": {"the start in PBEsol": 264, "r²SCAN": 424, "LAK": 477, "HSE06": 2663}, "run_times": ["r²SCAN ground state, with core levels and field gradients, in VASP, 2 runs (170 to 171 atoms): 662 to 826 s each on 16 vCPUs (AMD EPYC).", "single points with a core hole in r²SCAN, then LAK, then HSE06, in VASP, 3 runs (170 atoms): 3,400 to 4,139 s each on 16 vCPUs (AMD EPYC, Intel Xeon).", "LAK ground state, with core levels and field gradients, in VASP (170 atoms): 872 s on 16 vCPUs (AMD EPYC).", "HSE06 ground state, with core levels and field gradients, in VASP (170 atoms): 2,321 s on 16 vCPUs (AMD EPYC)."]}